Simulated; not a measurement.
{"formula": "BaP2", "space_group": "P2_1/c", "property": "surface energy and band edges", "of": {"face": "(1 0 -1)", "terminations": ["Ba, with Ba at 0.65 Å and P at 0.78 Å beneath it as cut", "Ba, with P at 0.13 Å beneath it as cut"]}, "method": {"name": "r²SCAN+rVV10 on a slab, with HSE06 for the band edges that are marked so", "program": "dft", "known_error": "In our tests on ten faces, ionisation energies were on average 0.4 eV off in HSE06 and 0.8 in r²SCAN, and up to 1.1 and 1.7 too low (MgO), and seven faces' affinities 0.3 and 0.4 eV off on average, and up to 0.9 and 1.2; the surface energy is untested."}, "notes": ["The band edges given are the crystal's own.", "Broken P–P bonds may be left dangling, and a face that rebonds can have a far lower energy and other band edges.", "The surface stress is rough: in our test on one face of a metal, it went from 0.8 to 1.9 N/m with the mesh and the thickness.", "The slab's two sides differ, so its energy and stress are their means, and any pair of numbers is in the order of the terminations.", "The slab is bare and stoichiometric. A learned potential (PET-OMat) chose its cut and starting positions, from which r²SCAN+rVV10 relaxed it, with its middle held. A reconstruction may have been missed."], "caution": "Some of these results are doubtful; see the notes after them.", "values": {"mean_surface_energy_J_per_m2": 0.74, "ionisation_energy_eV": [3.12, 3.89], "electron_affinity_eV": [2.4, 3.17], "ionisation_energy_hse06_eV": [3.36, 3.99], "electron_affinity_hse06_eV": [2.24, 2.87], "work_function_eV": [2.86, 3.63], "mean_tensile_surface_stress_averaged_over_directions_N_per_m": 0.8, "outer_atoms_move_out_from_slab_middle_A": [{"Ba": -0.39}, {"Ba": -0.07}]}, "structure": {"cell": {"a": 6.372, "b": 12.17, "c": 7.711, "beta": 126.73}, "sites": [["Ba", "2a", 0, 0, 0], ["Ba", "4e", 0.2731, 0.1611, 0.6666], ["P", "4e", 0.1764, 0.7054, 0.3473], ["P", "4e", 0.32, 0.6263, 0.9686], ["P", "4e", 0.4319, 0.6075, 0.3045]], "relaxed_in": "r²SCAN+rVV10", "starting_structure": "a calculated one from the Materials Project", "slab": {"atoms": 54, "thickness_A": 18.4, "surface_cell": {"a": 6.43, "b": 12.17, "gamma": 90.0}}}, "ground_state": {"method": "r²SCAN+rVV10", "program": "dft", "energy_above_hull_meV_per_atom": 0, "magnetic_order": "none"}, "notes_on_the_results": {"notes": ["The slab has no gap, because its faces have states of their own or charge passes between them. Moments or a larger reconstruction could open a gap and lower the energy.", "HSE06 was run on a mesh that is coarse for a slab with no gap, so its band edges are less sure.", "The cut breaks 14.1 Ba–P (3.24 to 3.38 Å) and 2.6 P–P (2.20 Å) bonds per nm², besides 5.1 Ba–P (3.78 to 3.93 Å) contacts, for the two new faces together.", "Another cut of this face gives 0.74 J/m².", "The remaining notes are on the crystal's structure and ground state.", "At its size, the gap in r²SCAN+rVV10 is typically 20 to 40% too narrow, by our tests, and can be under half the real one."]}, "run_times": {"this_property": ["The learned potential PET-OMat, first guess at the structure, which DFT may not use (18 atoms): 13 s on 4 vCPUs (AMD EPYC).", "The learned potential PET-OMat, screening and relaxations of candidate slabs, 3 runs (at most 128 atoms): from 2.1 min (1 face) to 11 min (15 faces) on 16 vCPUs (AMD EPYC), summing to 16 min.", "r²SCAN+rVV10 relaxation in a fixed cell, 14 runs (cell with vacuum): from 24 s (36 atoms, 9 k-points, 5 steps) to 4.1 min (108 atoms, 9 k-points, 9 steps) on 16 vCPUs (AMD EPYC), summing to 22 min.", "r²SCAN+rVV10 single point, 21 runs: from 8 s (18 atoms, 90 k-points) to 4.3 min (108 atoms, 25 k-points, cell with vacuum) on 16 vCPUs (AMD EPYC), summing to 28 min.", "r²SCAN+rVV10 single point with band energies, 3 runs: from 11 s (18 atoms, 40 k-points, bands at 1 k-point) to 4.7 min (108 atoms, 25 k-points, bands at 14 k-points, cell with vacuum) on 16 vCPUs (AMD EPYC), summing to 6.3 min.", "HSE06 single point with band energies (18 atoms, 40 k-points, bands at 2 k-points): 22 s on 32 vCPUs (AMD EPYC).", "HSE06 single point, 2 runs (36 atoms, 8 k-points, cell with vacuum): 16 to 55 min each on 16 vCPUs (AMD EPYC).", "HSE06 single point (72 atoms, 4 k-points, cell with vacuum): 2.7 h on 32 vCPUs (AMD EPYC).", "Together these used 124 vCPU-hours.", "These runs were for 5 cuts of its faces together."]}}